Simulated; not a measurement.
{"formula": "MgAg5Ga6", "space_group": "C2/m", "property": "plasma frequency and Fermi velocity", "method": {"name": "r²SCAN", "program": "The DFT code and BoltzTraP2 26.3.1", "known_error": "In our tests on 28 metals, its plasma frequencies missed the measured ones by 13% in the median and were mostly too high, most of all in the magnets Fe and FeSn, at 1.7 and 2.6 times the measured."}, "notes": ["BoltzTraP2 interpolated the bands from 2186 irreducible k-points. The sums over the Fermi surface are at 300 K, without spin–orbit coupling. The plasma frequency is Drude's, unscreened. All electrons are taken to have one mean free path λ, which isn't calculated. Correlations that make electrons heavier are left out."], "values": {"plasma_frequency_eV": 7.16, "rms_fermi_velocity_1e5_m_per_s": 10.9, "resistivity_times_mean_free_path_1e-16_ohm_m2": 11.0, "lowest_plasma_frequency_eV": 6.04, "highest_plasma_frequency_eV": 7.8, "resistivity_times_mean_free_path_along_best_axis_1e-16_ohm_m2": 9.67, "resistivity_times_mean_free_path_along_worst_axis_1e-16_ohm_m2": 14.1}, "structure": {"cell": {"a": 4.191, "b": 11.818, "c": 8.566, "beta": 99.75}, "sites": [["Mg", "2a", 0, 0, 0], ["Ag", "2c", 0, 0, 0.5], ["Ag", "4g", 0, 0.333, 0], ["Ag", "4h", 0, 0.3323, 0.5], ["Ga", "4i", 0.4889, 0, 0.7483], ["Ga", "8j", 0.0034, 0.1674, 0.7465]], "relaxed_in": "r²SCAN", "starting_structure": "a calculated one from the Alexandria database"}, "ground_state": {"method": "r²SCAN", "program": "dft", "energy_above_hull_meV_per_atom": 73, "magnetic_order": "none"}, "notes_on_the_results": {"notes": ["The plasma frequency is 7.80 eV at 22° from a, 7.52 along b and 6.04 at 4° from [101], with a root mean square of 7.16. On their own k-mesh, these sums have 0.29 states per eV and atom at the Fermi level.", "The resistivity times λ is 9.67 × 10⁻¹⁶ Ω m² at 23° from a, 10.1 along b and 14.1 at 5° from [101], with a harmonic mean of 11.0.", "The remaining notes are on the crystal's structure and ground state.", "Another structure of this formula, one from Alexandria in space group C2/m too but with its atoms arranged differently, lies 8 meV per atom below the crystal."]}, "run_times": {"this_property": ["r²SCAN single point with band energies, 8 runs (12 atoms, 240 k-points): from 8 s (bands at 124 k-points) to 77 s (bands at 870 k-points) on 16 vCPUs, summing to 5.3 min.", "BoltzTraP2, band interpolation and Boltzmann transport, 4 runs (12 atoms, 8 bands): from 20 s (124 irreducible k-points) to 50 s (2,186 irreducible k-points) on 4 vCPUs (AMD EPYC), summing to 1.8 min.", "Together these used 93 vCPU-minutes."]}}